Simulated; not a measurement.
{"formula": "K4Ag3Br10", "space_group": "I4/mmm", "property": "plasma frequency and Fermi velocity", "method": {"name": "r²SCAN+rVV10", "program": "The DFT code and BoltzTraP2 26.3.1", "known_error": "In our tests on 28 metals, its plasma frequencies missed the measured ones by 13% in the median and were mostly too high, most of all in the magnets Fe and FeSn, at 1.7 and 2.6 times the measured."}, "notes": ["BoltzTraP2 interpolated the bands from 132 irreducible k-points. The sums over the Fermi surface are at 300 K, without spin–orbit coupling. The plasma frequency is Drude's, unscreened. All electrons are taken to have one mean free path λ, which isn't calculated. Correlations that make electrons heavier are left out."], "caution": "The crystal's structure or ground state is in some doubt; see the notes after the results.", "structure": {"cell": {"a": 5.301, "c": 37.208}, "sites": [["K", "4e", 0, 0, 0.3013], ["K", "4e", 0, 0, 0.4314], ["Ag", "2a", 0, 0, 0], ["Ag", "4e", 0, 0, 0.1431], ["Br", "4c", 0, 0.5, 0], ["Br", "4e", 0, 0, 0.071], ["Br", "4e", 0, 0, 0.2148], ["Br", "8g", 0, 0.5, 0.1391]], "relaxed_in": "r²SCAN+rVV10", "starting_structure": "a calculated one from the Alexandria database"}, "values": {"plasma_frequency_eV": 2.38, "rms_fermi_velocity_1e5_m_per_s": 4.78, "resistivity_times_mean_free_path_1e-16_ohm_m2": 49.0, "lowest_plasma_frequency_eV": 0.37, "highest_plasma_frequency_eV": 2.9, "resistivity_times_mean_free_path_along_best_axis_1e-16_ohm_m2": 33.3, "resistivity_times_mean_free_path_along_worst_axis_1e-16_ohm_m2": 870}, "ground_state": {"method": "r²SCAN+rVV10", "program": "dft", "energy_above_hull_meV_per_atom": 22, "magnetic_order": "none"}, "notes_on_the_results": {"notes": ["The plasma frequency is 2.90 eV in the ab plane and 0.37 along c, with a root mean square of 2.38. On their own k-mesh, these sums have 0.29 states per eV and atom at the Fermi level.", "The resistivity times λ is 33.3 × 10⁻¹⁶ Ω m² in the ab plane and 870 along c, with a harmonic mean of 49.0.", "The remaining notes are on the crystal's structure and ground state.", "By the formula's charges, there are holes on its Ag or its anions, which r²SCAN+rVV10 may spread too far. So the real crystal may have moments or a gap, as most other salts with such holes do in our calculations."]}, "run_times": {"this_property": ["r²SCAN+rVV10 single point with band energies, 5 runs (17 atoms, 128 k-points): from 7 s (bands at 51 k-points) to 49 s (bands at 320 k-points) on 16 vCPUs, summing to 2.0 min.", "BoltzTraP2, band interpolation and Boltzmann transport, 3 runs (17 atoms, 5 bands): from 2 s (51 irreducible k-points) to 3 s (30 irreducible k-points) on 4 vCPUs (AMD EPYC), summing to 7 s.", "Together these used 33 vCPU-minutes."]}}